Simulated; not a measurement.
{"formula": "YInSeS", "space_group": "R3m", "property": "spin–orbit splittings at the band edges", "method": {"name": "r²SCAN with spin–orbit coupling", "program": "dft", "known_error": "In our tests on 11 semiconductors with no atom heavier than tellurium, r²SCAN's split-off energies were typically 5% under the measured ones (in Carrier and Wei, arXiv:cond-mat/0403409), while its gaps are usually too narrow, and its spin splittings have had only one test against measurement (Sakano et al., arXiv:1205.3005)."}, "notes": ["The bands, and so the gap, were made self-consistent with spin–orbit coupling, with no atom moved.", "Coordinates of k are in the reciprocal axes of the conventional cell."], "caution": "The crystal's structure or ground state is in some doubt; see the notes after the results.", "structure": {"cell": {"a": 4.032, "c": 23.088}, "sites": [["Y", "3a", 0, 0, 0], ["In", "3a", 0, 0, 0.169], ["Se", "3a", 0, 0, 0.591], ["S", "3a", 0, 0, 0.3925]], "relaxed_in": "r²SCAN+rVV10", "starting_structure": "a calculated one from the Alexandria database"}, "values": {"r²SCAN_gap_without_the_coupling_eV": 1.12, "r²SCAN_gap_with_the_coupling_eV": 1.1, "valence_top_at": "zone-boundary point k = (0, 0, 1.5)", "conduction_bottom_at": "zone-boundary point k = (0, 0.5, 1)", "valence_spin_splitting_meV": 0, "valence_spin_splitting_coefficient_α_eV_Å": 0.06, "conduction_spin_splitting_meV": 0, "conduction_spin_splitting_coefficient_α_eV_Å": 0.08}, "ground_state": {"method": "r²SCAN+rVV10", "program": "dft", "energy_above_hull_meV_per_atom": 86, "magnetic_order": "none"}, "notes_on_the_results": {"notes": ["Without the coupling, neither edge is a threefold level that lies clear of the other bands, so no split-off energy is given.", "Spins at the valence edge: the band's two branches lie within 1 meV of each other. Near the zone-boundary point k = (0, 0, 1.5) they part by 2αk, with a linear coefficient α of 0.06 eV Å across [0 0 1] and next to nothing along it. The spins circle round the point at right angles to k, in Rashba's pattern. Their component along any one axis makes up at most 50% of their squared length, with each direction of k weighted by its splitting squared. Rashba's pattern makes up 100% of the spins' squared length, with the same weights.", "Spins at the conduction edge: the band's two branches lie within 1 meV of each other. Near the zone-boundary point k = (0, 0.5, 1) they part by 2αk, with a linear coefficient α of 0.08 eV Å roughly along [1 3 −1], under 0.05 along [1 0 0], and next to nothing at right angles to both. The spins mix Rashba's pattern with Dresselhaus's. Their component along any one axis makes up at most 80% of their squared length, with each direction of k weighted by its splitting squared. The points that are equivalent to it, or nearly, have other axes, and over them all the share is 41%. Rashba's pattern makes up 31% of the spins' squared length, with the same weights.", "The remaining notes are on the crystal's structure and ground state.", "At its size, the gap in r²SCAN+rVV10 is typically 20 to 40% too narrow, by our tests, and can be under half the real one."]}, "run_times": {"this_property": ["r²SCAN single point, 2 runs (4 atoms): 4 s (100 k-points) and 9 s (392 k-points) on 4 vCPUs (AMD EPYC).", "r²SCAN single point with band energies, 2 runs (4 atoms, 100 k-points): 7 s (bands at 26 k-points) and 8 s (bands at 68 k-points) on 4 vCPUs (AMD EPYC).", "r²SCAN+SOC single point with band energies (4 atoms, 100 k-points, with a search for the band edges over many further k-points): 12 s on 16 vCPUs (AMD EPYC).", "Together these used 5.1 vCPU-minutes."]}}